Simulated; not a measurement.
{"formula": "YFe4Ge2", "space_group": "P4_2/mnm", "property": "vacancy", "of": {"defect": "Fe vacancy", "charge": 0}, "method": {"name": "r²SCAN supercell, relaxed in a fixed cell", "program": "dft", "known_error": "In 25 pure metals the vacancy's energy was 0.3 eV from the measured one on average and up to 1.1 eV off; no alloy or metallic compound was checked, and of magnetic compounds only two oxides, whose O vacancies were 0.3 and 0.9 eV too high."}, "notes": ["It is in a ferromagnetic supercell of 56 atoms that repeats every 10.5 Å.", "In the compound the chemical potential of Fe is at most its element's, and wherever it is lower, the vacancy costs less by as much.", "The remaining notes are on the crystal's structure and ground state.", "r²SCAN puts the magnetic metals Cr, Fe and Co too low in energy beside many of their compounds, so one that has been made can seem unstable, most of all where that element is among its competing phases.", "r²SCAN can give a metal moments that are too large, or that the real one lacks, and can choose the wrong order."], "caution": "The crystal's structure or ground state is in some doubt; see the notes after the results.", "structure": {"cell": {"a": 7.727, "c": 3.562}, "sites": [["Y", "2a", 0, 0, 0], ["Fe", "8i", 0.1515, 0.5774, 0], ["Ge", "4f", 0.2825, 0.2825, 0]], "relaxed_in": "r²SCAN", "starting_structure": "a calculated one from the Materials Cloud three-dimensional crystals database, as copied in the data set Massive Atomic Diversity"}, "values": {"formation_energy_with_its_atom_put_in_its_element_eV": 1.24, "the_same_with_no_atom_moved_eV": 1.47, "element_as": "ferromagnetic bcc Fe (space group Im-3m)", "change_of_net_moment_muB": -2.1}, "ground_state": {"method": "r²SCAN", "program": "dft", "energy_above_hull_meV_per_atom": 69, "magnetic_order": "ferromagnetic"}, "notes_on_the_results": {"notes": ["Relaxing moves the nearest atoms: 3 Ge by 0.17 Å inwards on average; 5 Fe by between 0.14 Å inwards and 0.09 Å outwards.", "A learned potential (PET-OMat) gave DFT its first guess, and found no other low minimum by pushing the atoms around this vacancy.", "The remaining notes are on the crystal's structure and ground state.", "Another structure of this formula, one from the Materials Project in space group Pnnm, lies 26 meV per atom below the crystal."]}, "run_times": {"this_property": ["The learned potential PET-OMat, relaxations of a supercell with a vacancy (55 atoms, 1 defect position): 44 s on 16 vCPUs (AMD EPYC).", "r²SCAN relaxation in a fixed cell, 2 runs (16 k-points, spin-polarised): 73 s (55 atoms, 6 steps) and 2.2 min (56 atoms, 5 steps) on 16 vCPUs (Intel Xeon).", "r²SCAN single point, 3 runs (spin-polarised): from 15 s (14 atoms, 768 k-points) to 14 min (55 atoms, 192 k-points) on 16 vCPUs, summing to 17 min.", "r²SCAN single point (14 atoms, 64 k-points, spin-polarised): 23 s on 4 vCPUs (Intel Xeon).", "Together these used 5.6 vCPU-hours.", "Its runs, timed or not, include those on the perfect crystal, but not any shared ones behind its element's energy."]}}